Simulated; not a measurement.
{"formula": "MnTa3S8", "space_group": "P6_3mc", "property": "plasma frequency and Fermi velocity", "method": {"name": "r²SCAN", "program": "The DFT code and BoltzTraP2 26.3.1", "known_error": "In our tests on 28 metals, its plasma frequencies missed the measured ones by 13% in the median and were mostly too high, most of all in the magnets Fe and FeSn, at 1.7 and 2.6 times the measured."}, "notes": ["BoltzTraP2 interpolated the bands from 1596 irreducible k-points. The sums over the Fermi surface are at 300 K, without spin–orbit coupling. The plasma frequency is Drude's, unscreened. All electrons are taken to have one mean free path λ, which isn't calculated. Correlations that make electrons heavier are left out.", "These are the figures of the magnetic order that is given, and can change much with that order.", "The remaining notes are on the crystal's structure and ground state.", "Without a U, r²SCAN can turn an insulating sulfide or selenide with moments into a metal, as r²SCAN did GaV₄S₈ in our tests, though most such metals had no gap in HSE06 either.", "r²SCAN can give a metal moments that are too large, or that the real one lacks, and can choose the wrong order."], "values": {"plasma_frequency_eV": 2.42, "rms_fermi_velocity_1e5_m_per_s": 3.87, "resistivity_times_mean_free_path_1e-16_ohm_m2": 35.1, "lowest_plasma_frequency_eV": 0.73, "highest_plasma_frequency_eV": 2.92, "resistivity_times_mean_free_path_along_best_axis_1e-16_ohm_m2": 24.7, "resistivity_times_mean_free_path_along_worst_axis_1e-16_ohm_m2": 223, "spin_polarisation_of_current_percent": -52}, "structure": {"cell": {"a": 6.937, "c": 11.701}, "sites": [["Mn", "2b", "1/3", "2/3", 0], ["Ta", "6c", 0.1664, 0.8336, 0.2534], ["S", "2a", 0, 0, 0.128], ["S", "2b", "1/3", "2/3", 0.3781], ["S", "6c", 0.1655, 0.8345, 0.8702], ["S", "6c", 0.4966, 0.5034, 0.1286]], "relaxed_in": "r²SCAN", "starting_structure": "a calculated one from the Alexandria database"}, "ground_state": {"method": "r²SCAN", "program": "dft", "energy_above_hull_meV_per_atom": 27, "magnetic_order": "ferromagnetic"}, "notes_on_the_results": {"notes": ["The plasma frequency is 2.92 eV in the ab plane and 0.73 along c, with a root mean square of 2.42.", "The resistivity times λ is 24.7 × 10⁻¹⁶ Ω m² in the ab plane and 223 along c, with a harmonic mean of 35.1.", "The mean plasma frequency is 1.18 eV for the majority spin and 2.11 eV for the minority spin, which add in squares. In these sums the two spins have 0.15 and 0.16 states per eV and atom, with root-mean-square velocities of 2.71 and 4.70 × 10⁵ m/s. With one relaxation time, the current's spin polarisation is 52%, in favour of the minority spin."]}, "run_times": {"this_property": ["r²SCAN single point with band energies, 16 runs (24 atoms, 240 k-points, spin-polarised): from 45 s (bands at 56 k-points) to 5.2 min (bands at 319 k-points) on 16 vCPUs, summing to 40 min.", "BoltzTraP2, band interpolation and Boltzmann transport, 6 runs (24 atoms, 16 bands): from 3 s (24 irreducible k-points) to 27 s (1,596 irreducible k-points) on 4 vCPUs, summing to 50 s.", "Together these used 11 vCPU-hours."]}}